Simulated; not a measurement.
{"formula": "Mg2Co2Al", "space_group": "Immm", "property": "magnetocrystalline anisotropy and orbital moments", "method": {"name": "r²SCAN with spin–orbit coupling, in the projected form, by second variation, summed by tetrahedra", "program": "dft", "known_error": "On 20 ferromagnetic metals in our tests, given their measured structures and orders, it had the measured easy direction for 16 and the anisotropy constant within a factor of two for 10, but another order can reverse its sign. r²SCAN has no unique form for spins that can tilt. On 60 random magnets with small cells, in the DFT code but with smearing, older PAW data and coarser k-meshes, the spin–orbit part in its multicollinear form, which we trust less, differed from the projected form's by a median of 21%, and had the other sign for 6. In the projected form, second variation came within 10% of self-consistent runs for 56 of the 58 of those that had both."}, "notes": ["The anisotropy is for 0 K, and includes the dipolar energy. We haven't tested the orbital moments against measurements.", "The remaining notes are on the crystal's structure and ground state.", "r²SCAN puts the magnetic metals Cr, Fe and Co too low in energy beside many of their compounds, so one that has been made can seem unstable, most of all where that element is among its competing phases.", "r²SCAN can give a metal moments that are too large, or that the real one lacks, and can choose the wrong order."], "caution": "The crystal's structure or ground state is in some doubt; see the notes after the results.", "values": {"anisotropy_constant_MJ_per_m3": 0.51, "anisotropy_energy_meV_per_magnetic_atom": 0.12, "easy_axis": "c", "hard_axis": "a", "direction_is_clear_of_the_k_point_error": true, "orbital_moments_μB": {"spins along c": {"Co": 0.069, "Al": -0.003}, "spins along b": {"Co": 0.05, "Al": -0.003}}}, "structure": {"cell": {"a": 4.064, "b": 4.926, "c": 7.709}, "sites": [["Mg", "4i", 0, 0, 0.3055], ["Co", "4g", 0, 0.2601, 0], ["Al", "2b", 0, 0.5, 0.5]], "relaxed_in": "r²SCAN", "starting_structure": "a guess, made by putting other elements into a known structure and scaling its cell"}, "ground_state": {"method": "r²SCAN", "program": "dft", "energy_above_hull_meV_per_atom": 235, "magnetic_order": "antiferromagnetic"}, "notes_on_the_results": {"notes": ["In the calculated order, spins are parallel out to 4.06 Å, and opposed in all of the Co–Co pairs at 4.36 Å and in none at 4.70 Å. The real crystal's pattern can be another.", "Spin–orbit coupling is added to the collinear state by second variation. In r²SCAN the spin moments within atomic spheres are Co ±1.33, Al ±0.07 μB.", "The easiest direction is c. Spins along b cost 0.123 meV per magnetic atom more, and along a, the hardest, 0.142. The barrier between the first two is K = 0.51 MJ/m³, to within about 0.02 from the k-points and how they are summed.", "In meV per magnetic atom, the energy along b less that along c is made of +0.149 from spin–orbit coupling in second variation with smearing, −0.003 from removing the smearing and −0.023 from the dipolar fields between the atoms (without a sample's shape). Half the change in each element's spin–orbit energy is Mg −0.004, Co +0.151, Al +0.001. That splits what two elements cause together equally between them, and would add up to the first part if second order were exact.", "Orbital moments are means over a site's atoms, projected on orthogonalised (Löwdin) atomic orbitals, in second variation, and positive where parallel to the atom's spin.", "The dipolar part is summed over the spin density of the run without spin–orbit coupling. It leaves out each atom's field on itself, taking an atom to be all the points that lie nearest to it. With touching spheres as the atoms, it would be −0.024 meV per magnetic atom, in place of −0.023.", "In its projected form, r²SCAN sees the spin density only along the direction that is being tested, so a tilt of the spins away from that direction has no exchange field.", "The finest k-mesh has 2,048 points. The directions' energies are summed on it by tetrahedra, which have no smearing but converge more slowly with the k-mesh. The density, the spin and orbital moments and the elements' shares have a Gaussian smearing of 0.1 eV. The PAW data and the cutoff, of 561 eV, are the defaults of the DFT code.", "The remaining notes are on the crystal's structure and ground state.", "The crystal's relaxation moved far from the starting structure.", "Against the structure on which the magnetic orders were first compared, the lowest one's relaxation strains the crystal by up to 3.5% and shifts atoms by up to 0.05 Å."]}, "run_times": {"this_property": ["r²SCAN single point (10 atoms, 256 k-points, spin-polarised): 13 s on 4 vCPUs (Intel Xeon).", "NumPy and SciPy, dipolar sum over the spin density: 3 s on 4 vCPUs (Intel Xeon).", "r²SCAN single point with force-theorem magnetic anisotropy, continued from the converged state (10 atoms, 256 k-points, 2,048-point k-mesh for the non-self-consistent bands, spin-polarised): 2.5 min on 4 vCPUs (Intel Xeon).", "Together these used 11 vCPU-minutes."]}}